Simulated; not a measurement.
{"formula": "Na5Fe3F14", "space_group": "P4/mnc", "property": "lattice thermal conductivity", "of": {"temperature_K": 300}, "method": {"name": "harmonic phonons by finite displacements in r²SCAN+U", "program": "Our DFT code for the forces and phonopy 4.13 for the interpolation, with our own scripts for the force constants and sums", "known_error": "In our tests of r²SCAN, 11 of 136 crystals with a measured structure had an imaginary mode, and in 7 crystals whose lowest mode was at 20i to 73i cm⁻¹, VASP's lay within 9 cm⁻¹ of it."}, "notes": ["Its magnetic state has less symmetry than its space group, as has any distortion that comes with it, which can split modes, and where it makes two kinds of one named point, the softer is listed.", "The remaining notes are on the crystal's structure and ground state.", "In our tests on five chlorides and bromides, the gap in r²SCAN with a U was up to 1.5 eV too narrow. We have tested no fluoride, whose gap may be several eV too narrow.", "r²SCAN+U can choose the wrong magnetic order, or give one to a crystal that really has none."], "caution": "Some of these results are doubtful; see the notes after them.", "values": {"conductivity_W_per_m_K": null}, "structure": {"cell": {"a": 7.276, "c": 10.432}, "sites": [["Na", "2a", 0, 0, 0], ["Na", "8g", 0.2192, 0.7192, 0.25], ["Fe", "2b", 0, 0, 0.5], ["Fe", "4c", 0, 0.5, 0], ["F", "4e", 0, 0, 0.317], ["F", "8h", 0.2523, 0.593, 0], ["F", "16i", 0.0434, 0.3135, 0.1274]], "relaxed_in": "r²SCAN+U (U = 2.5 eV on Fe)", "starting_structure": "a calculated one from the Materials Project"}, "ground_state": {"method": "r²SCAN+U", "program": "our DFT code", "energy_above_hull_meV_per_atom": 14, "magnetic_order": "ferrimagnetic", "kind_of_order_is_decided_in_this_method": false}, "notes_on_the_results": {"notes": ["No conductivity was calculated, since the Boltzmann equation needs every phonon to be real.", "There are imaginary modes at 6 of the 6 wavevectors that were calculated. The lowest calculated mode is 64i cm⁻¹ at Γ. It has 79% of its kinetic energy on F and 21% on Na. F moves furthest. So the crystal would distort at 0 K, unless zero-point motion prevents it. Heat can make such a structure stable, which harmonic phonons can't show.", "The remaining notes are on the crystal's structure and ground state.", "The crystal's relaxation began in space group P4_22_12 with 44 atoms in the primitive cell, and ended within 0.03 Å of the higher symmetry of space group P4/mnc.", "Another structure of this formula, a measured one (COD 1507764) in space group P2_1/c, lies 5 meV per atom below the crystal.", "The magnetic order is undecided, since the lowest states are too close to rank with confidence."]}, "run_times": {"this_property": ["Our DFT code, r²SCAN+U single point, 155 runs (spin-polarised): from 22 s (44 atoms, 32 k-points) to 4.4 min (88 atoms, 16 k-points) on 16 vCPUs, summing to 4.2 h.", "Our DFT code, PBEsol+U single point, 2 runs (spin-polarised): 34 s (44 atoms, 64 k-points) and 42 s (88 atoms, 12 k-points) on 16 vCPUs (Intel Xeon).", "Our DFT code, PBEsol+U relaxation, 2 runs (88 atoms, spin-polarised): 39 s (32 k-points, 2 steps) and 4.2 min (12 k-points, 15 steps) on 16 vCPUs.", "Our DFT code, PBEsol+U single point with band energies, 2 runs (44 atoms, 64 k-points, spin-polarised): 32 s (bands at 29 k-points) and 40 s (bands at 3 k-points) on 16 vCPUs.", "Our DFT code, PBEsol+U DFPT permittivity and Born charges with their ground state (44 atoms, 36 k-points, further k-points of its own for the field's response, spin-polarised): 2.7 min on 16 vCPUs (Intel Xeon).", "phonopy, phonon spectrum and thermal properties from given force constants (44 atoms): 11 s on 4 vCPUs (AMD EPYC).", "phonopy, phonon density of states from given force constants (44 atoms): 3 s on 4 vCPUs (AMD EPYC).", "Together these used 70 vCPU-hours."]}}